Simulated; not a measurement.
{"formula": "YInO3", "space_group": "P6_3cm", "property": "core-level binding energy in X-ray photoemission", "of": {"line": "Y 3d5/2"}, "method": {"name": "HSE06 without the valence electrons' spin–orbit coupling, with a core electron taken out of one atom in a supercell of 90 atoms, and the valence electrons relaxed (ΔSCF)", "program": "dft", "known_error": "In our tests without moments, this calculation in HSE06 put 15 measured lines of elements past Ti too low by 0.4 to 2.8 eV, so only differences between one element's crystals should be set against measurements."}, "notes": ["The hole leaves the supercell charged. The DFT code adds 0.47 eV for its periodic images, with the electrons' permittivity of 4.0 to 4.1 that it gives in r²SCAN.", "Counted from the valence band's top, an energy tells as much of that top as of the atom's charge, and a spectrum that is counted from the Fermi level would lie higher.", "The sites of Y are numbered as the structure lists them, and a value without a site is the mean over its atoms.", "The energies are the calculation's own, with no measured line to set their scale. In the supercell, the DFT code's search for a lower state of the electrons was off. Satellites, vibrations and surfaces are left out.", "The remaining notes are on the crystal's structure and ground state.", "The gap in r²SCAN is typically 20 to 30% too narrow, by our tests."], "caution": "The crystal's structure or ground state is in some doubt; see the notes after the results.", "values": {"binding_energy_from_the_valence_band_top_eV": 153.16, "binding_energy_from_the_valence_band_top_by_site_eV": {"Y1": 153.1, "Y2": 153.19}, "counted_from": "the valence band's top"}, "structure": {"cell": {"a": 6.288, "c": 12.27}, "sites": [["Y", "2a", 0, 0, 0], ["Y", "4b", "1/3", "2/3", 0.0356], ["In", "6c", 0.3334, 0, 0.2702], ["O", "2a", 0, 0, 0.3022], ["O", "4b", "1/3", "2/3", 0.2422], ["O", "6c", 0.3059, 0, 0.0991], ["O", "6c", 0.3622, 0, 0.4397]], "relaxed_in": "r²SCAN", "starting_structure": "a measured one from the Crystallography Open Database"}, "ground_state": {"method": "r²SCAN", "program": "dft", "energy_above_hull_meV_per_atom": 4, "magnetic_order": "none"}, "notes_on_the_results": {"notes": ["The same calculation in plain r²SCAN gives a mean of 155.13 eV. Part of that difference is the core's own, and alike in all of the element's crystals.", "The remaining notes are on the crystal's structure and ground state.", "Learned potentials relaxed some other structures of this formula and put them higher, and DFT didn't calculate them, so one may still be lower."]}, "run_times": {"this_property": ["HSE06 single point (30 atoms, 24 k-points): 29 s on 16 vCPUs (AMD EPYC).", "r²SCAN DFPT permittivity and Born charges with their ground state (30 atoms, 75 k-points, further k-points of its own for the field's response): 22 s on 16 vCPUs (AMD EPYC).", "pydefect, image-charge correction: 1 s on 4 vCPUs (AMD EPYC).", "HSE06 ΔSCF core-level binding energy from a ground state and a spin-polarised core-hole run, 2 runs (90 atoms, 2×2×2 k-mesh): 18 to 36 min each on 32 vCPUs.", "r²SCAN single point (30 atoms, 24 k-points): 27 s on 4 vCPUs (Intel Xeon).", "r²SCAN ΔSCF core-level binding energy from a ground state and a spin-polarised core-hole run, 2 runs (90 atoms, 2×2×2 k-mesh): 78 to 97 s each on 16 vCPUs.", "Together these used 30 vCPU-hours."]}}